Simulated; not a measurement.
{"material": "amorphous Nb₄₉La₃₈Ti₁₃ oxide", "family": "optical oxide films and glasses", "design": {"base": "Nb", "second": "Ti", "second_percent": 13, "third": "La", "third_percent": 38, "fourth": null, "fourth_percent": 0}, "nominal_atomic_percent": {"La": 12.44, "Nb": 16.04, "O": 67.27, "Ti": 4.26}, "method": "One cell of this glass, which learned potentials quenched from the melt and DFT then relaxed. One cell's values scatter about the glass's. Springs kept the hot anions from pairing. So fast a quench leaves more disorder than a real glass has, and the composition may really crystallise or unmix. VASP then calculated the cells in r²SCAN+rVV10 at one k-point, without spin. A cell counts as relaxed if no force is over 0.15 eV/Å. A learned potential proposes how the ions follow a strain or a field, and directions in which it slides are pinned. That can leave one cell's modulus a fifth too high. The moduli are Voigt's averages, an upper bound. Neighbours are counted within 1.32 times the cation's usual distance to its three nearest anions, and their means are over the cations. The mean bond length averages each kind of bond's median. The formation energy is from the elements' crystals and molecules, whose runs had their own cutoff and k-meshes, with no correction. The electrons' responses are plain r²SCAN's. The spectrum is of independent electrons on a finer mesh, with the empty bands raised by HSE06's shift. Tauc's line is fitted where α is 30,000 to 200,000 per cm, and no gap is given where it ends well below the cells' lowest transitions. The index is at 633 nm, from ε∞ in a finite field, with that spectrum's dispersion.", "check_against_measurements": {"summary": "Against measurements on dense films and bulk glasses of oxides and oxynitrides, this method's mean error, and its root-mean-square error in a change, were: density 1% low and 5% (45 cases); Young's modulus 18% low and 21% (29 cases); index 1% high and 3% (34 cases); dielectric constant κ 3% low and 37% (76 cases); Tauc gap 13% low and 23% (31 cases, and 1 with no value). Over amorphous materials of all sorts, they were 1% high and 2% for 50 bond lengths, and 1% high and 13% for 53 coordination numbers. No formation energy or thermal conductivity was compared.", "properties": {"density": {"bar": "met", "least_change_taken_as_resolved": "12%"}, "Young's modulus": {"bar": "missed, with an error in a change of 21% (23% among films), against a bar of 11% and 64% for predicting no change", "least_change_taken_as_resolved": "26%"}, "refractive index": {"bar": "missed, with an error in a change of 4.1% among films, against a bar of 3.5% and 19% for predicting no change", "least_change_taken_as_resolved": "7%"}, "dielectric constant κ": {"bar": "missed, with an error in a change of 37% (45% among films), against a bar of 15% and 90% for predicting no change", "least_change_taken_as_resolved": "57%"}, "Tauc gap": {"bar": "missed, with an error in a change of 23%, against a bar of 9% and 39% for predicting no change", "least_change_taken_as_resolved": "26%"}, "mean bond length": {"bar": "missed, with an error in a change of 2.7% among films, against a bar of 2% and 22% for predicting no change", "least_change_taken_as_resolved": "4%"}, "mean coordination number": {"bar": "missed, with an error in a change of 13% (15% among films), against a bar of 10% and 69% for predicting no change", "least_change_taken_as_resolved": "17%"}}}, "known_limit": "In the comparison with measurements, five of nine films with much La or Zr had a calculated κ of 1.6 to 1.8 times the measured one, though two of LaLuO₃ had a third too little. So a rise in κ that comes from adding either may not be real.", "atoms_in_the_cell": {"La": 12, "Nb": 16, "O": 66, "Ti": 4}, "density_g_per_cm3": 5.052, "youngs_modulus_gpa": 61.093, "mean_coordination": 6.094, "mean_bond_length_angstrom": 2.184, "formation_energy_ev_per_atom": -3.28, "static_dielectric_constant": 20.357, "refractive_index": 2.078, "tauc_gap_ev": 4.665, "bulk_modulus_gpa": 55.004, "shear_modulus_gpa": 23.231, "electronic_dielectric_constant": 4.147, "hse06_gap_between_levels_at_gamma_ev": 4.545, "failures": [], "structure_from_the_learned_potential": {"cubic_cell_side_angstrom": 11.337, "positions_angstrom": {"La": [[7.309, 5.424, 7.866], [2.792, 0.261, 3.817], [7.727, 8.67, 11.063], [8.299, 8.121, 5.5], [8.507, 2.998, 3.216], [0.519, 6.921, 0.044], [1.725, 7.582, 3.938], [11.247, 0.089, 0.544], [4.43, 6.113, 0.827], [1.308, 9.261, 8.586], [7.139, 1.903, 9.503], [1.08, 3.483, 5.691]], "Nb": [[11.148, 6.577, 7.39], [8.147, 5.44, 11.091], [2.923, 2.236, 0.678], [4.248, 8.302, 6.152], [10.621, 3.633, 0.513], [5.463, 5.745, 4.724], [4.648, 2.699, 6.524], [5.34, 9.894, 9.206], [2.957, 9.673, 0.327], [9.062, 10.323, 8.401], [1.537, 4.399, 2.556], [9.132, 2.258, 6.468], [3.141, 0.875, 9.171], [3.324, 5.752, 7.749], [6.143, 9.084, 3.056], [9.689, 8.31, 2.358]], "O": [[7.866, 7.966, 3.046], [5.027, 0.632, 9.023], [0.988, 5.291, 4.181], [1.041, 9.462, 10.961], [9.429, 6.212, 6.868], [5.861, 3.076, 7.789], [10.893, 3.83, 2.462], [2.436, 6.123, 2.257], [3.359, 10.109, 9.304], [0.403, 7.831, 6.237], [1.204, 5.309, 7.4], [10.016, 9.14, 4.148], [7.629, 1.803, 5.331], [3.389, 3.898, 1.363], [9.691, 10.034, 10.098], [9.865, 3.38, 5.186], [4.758, 10.406, 0.112], [10.16, 5.02, 10.626], [11.019, 2.2, 7.291], [3.096, 9.385, 5.267], [8.478, 3.39, 7.739], [10.21, 2.02, 11.017], [2.58, 9.769, 2.098], [0.12, 7.658, 2.289], [4.943, 8.107, 2.169], [1.515, 0.947, 5.671], [2.344, 0.367, 11.068], [5.25, 9.426, 7.349], [0.5, 11.145, 3.127], [6.377, 1.424, 0.265], [3.34, 2.517, 10.189], [5.293, 3.898, 5.137], [0.964, 4.73, 0.588], [3.672, 6.661, 5.081], [6.614, 1.346, 2.905], [7.148, 4.257, 10.059], [7.396, 10.316, 4.599], [5.664, 8.279, 9.954], [8.606, 0.754, 7.898], [3.517, 5.459, 9.467], [7.219, 5.906, 5.376], [2.173, 2.969, 3.65], [6.827, 6.415, 0.605], [5.554, 5.559, 2.969], [9.648, 9.897, 1.521], [6.873, 10.099, 1.593], [5.787, 8.074, 4.926], [9.387, 7.193, 0.783], [2.932, 7.682, 7.541], [8.23, 8.865, 7.676], [3.295, 4.146, 6.657], [1.123, 2.25, 1.124], [7.13, 10.541, 9.546], [10.161, 0.522, 5.502], [5.102, 6.26, 7.165], [1.4, 0.269, 8.419], [11.299, 7.377, 9.061], [2.988, 7.834, 11.291], [8.724, 3.993, 1.085], [8.221, 6.667, 9.642], [3.956, 1.123, 1.811], [3.215, 1.848, 7.546], [4.864, 1.125, 5.435], [10.739, 10.235, 7.484], [5.092, 10.651, 3.464], [9.473, 1.02, 2.758]], "Ti": [[0.279, 0.561, 6.858], [5.733, 0.341, 1.419], [10.205, 11.108, 3.807], [6.447, 0.514, 4.494]]}}, "structure_relaxed_by_dft": {"cubic_cell_side_angstrom": 11.309, "positions_angstrom": {"La": [[7.203, 5.442, 7.885], [2.833, 0.241, 3.831], [7.826, 8.65, 10.943], [8.288, 8.073, 5.515], [8.547, 2.905, 3.129], [0.594, 6.903, 0.105], [1.727, 7.57, 3.927], [11.181, 0.09, 0.574], [4.433, 6.08, 0.781], [1.25, 9.247, 8.539], [7.108, 1.932, 9.45], [1.104, 3.527, 5.696]], "Nb": [[11.04, 6.526, 7.503], [8.133, 5.428, 11.095], [2.922, 2.221, 0.702], [4.237, 8.262, 6.185], [10.657, 3.637, 0.425], [5.415, 5.718, 4.691], [4.626, 2.681, 6.505], [5.32, 9.902, 9.237], [2.932, 9.65, 0.319], [9.032, 10.359, 8.339], [1.549, 4.364, 2.527], [9.112, 2.327, 6.423], [3.096, 0.893, 9.155], [3.271, 5.732, 7.797], [6.109, 8.993, 3.049], [9.626, 8.237, 2.352]], "O": [[7.826, 7.875, 3.08], [4.993, 0.666, 9.005], [1.005, 5.285, 4.152], [1.033, 9.441, 10.958], [9.339, 6.171, 6.909], [5.815, 3.124, 7.78], [10.885, 3.914, 2.381], [2.371, 6.126, 2.155], [3.314, 10.109, 9.273], [0.31, 7.782, 6.348], [1.185, 5.296, 7.497], [9.975, 9.105, 4.127], [7.614, 1.817, 5.298], [3.412, 3.884, 1.387], [9.726, 10.131, 10.022], [9.848, 3.424, 5.115], [4.738, 10.398, 0.071], [10.154, 5.007, 10.533], [10.984, 2.261, 7.267], [3.063, 9.342, 5.28], [8.432, 3.447, 7.693], [10.291, 2.018, 10.898], [2.586, 9.734, 2.098], [0.091, 7.61, 2.31], [4.85, 8.045, 2.215], [1.519, 0.992, 5.66], [2.336, 0.371, 11.071], [5.207, 9.401, 7.369], [0.552, 11.007, 3.214], [6.446, 1.36, 0.253], [3.253, 2.536, 10.165], [5.228, 3.872, 5.109], [1.048, 4.635, 0.473], [3.642, 6.637, 5.018], [6.683, 1.271, 2.88], [7.082, 4.264, 10.069], [7.4, 10.272, 4.616], [5.679, 8.282, 9.962], [8.562, 0.809, 7.818], [3.593, 5.46, 9.509], [7.151, 5.902, 5.396], [2.204, 2.981, 3.666], [6.812, 6.427, 0.603], [5.562, 5.511, 2.939], [9.584, 9.775, 1.428], [6.837, 9.975, 1.55], [5.757, 8.064, 4.928], [9.352, 7.093, 0.795], [2.865, 7.653, 7.54], [8.223, 8.843, 7.694], [3.289, 4.171, 6.658], [1.151, 2.221, 1.257], [7.125, 10.547, 9.479], [10.135, 0.597, 5.453], [5.023, 6.317, 7.132], [1.351, 0.302, 8.415], [11.229, 7.396, 9.141], [2.982, 7.813, 11.227], [8.735, 3.955, 1.034], [8.222, 6.644, 9.622], [4.005, 1.117, 1.799], [3.177, 1.875, 7.527], [4.86, 1.091, 5.432], [10.69, 10.258, 7.379], [5.11, 10.604, 3.441], [9.591, 0.957, 2.634]], "Ti": [[0.279, 0.617, 6.842], [5.758, 0.292, 1.407], [10.215, 11.048, 3.827], [6.456, 0.491, 4.495]]}}, "run_times": ["melt and quench on the learned potential PET-MAD-S 1.6 (with VASP's single points, to correct its pressure), 6 runs (98 to 100 atoms): 6,150 to 9,829 s each on 4 vCPUs (AMD EPYC, Intel Xeon).", "r²SCAN+rVV10 relaxation in VASP, 6 runs (98 to 100 atoms): 674 to 4,154 s each on 16 vCPUs (AMD EPYC, Intel Xeon).", "r²SCAN response to a field in VASP, 4 runs (98 to 100 atoms): 2,771 to 4,684 s each on 16 vCPUs (AMD EPYC, Intel Xeon).", "r²SCAN response to a field in VASP (again, by damped steps, as the Born charges had missed their sum rule), 2 runs (98 atoms): 2,979 to 3,282 s each on 16 vCPUs (Intel Xeon).", "r²SCAN+rVV10 force constants in VASP, 4 runs (98 to 100 atoms): 829 to 1,884 s each on 16 vCPUs (AMD EPYC, Intel Xeon).", "r²SCAN+rVV10 elastic constants in VASP, 6 runs (98 to 100 atoms): 1,472 to 3,084 s each on 16 vCPUs (AMD EPYC, Intel Xeon).", "HSE06 levels in VASP, 4 runs (98 to 100 atoms): 333 to 671 s each on 16 vCPUs (AMD EPYC, Intel Xeon).", "r²SCAN optical spectrum in VASP, 4 runs (98 to 100 atoms): 909 to 1,885 s each on 16 vCPUs (AMD EPYC, Intel Xeon)."]}